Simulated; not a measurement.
{"formula": "C3H9AlCl2OSi", "space_group": "P2_1/c", "property": "relaxed structure and formation energy", "method": {"name": "r²SCAN+rVV10", "program": "dft", "known_error": "On molecular and organic crystals with hydrogen in our tests, none with a Hubbard U, it put 14 formation energies 0.1 eV per atom below their measured enthalpies, and made volumes 5% too small, on average. Its competing phases and elements may have used any of our builds. Put on one zero, their energies agreed within 0.13 meV per atom in nine of ten, but about one magnetic run in fifty ended in another state."}, "notes": ["A learned potential took the relaxation's first steps, and DFT finished it. No distortion of lower symmetry was looked for, except any that an order of spins or orbitals brings, so the crystal may be unstable against one.", "The hull is built from a list of measured and predicted phases of these elements, in the same method. Most of those were relaxed by a learned potential and then loosely by DFT, which in a few left the potential's cell as it was.", "The formation energy leaves out zero-point energy, which matters with so much hydrogen.", "The cohesive energy is relative to free atoms, and not to free molecules.", "The groups are judged by their atoms' distances, and leave out bonds to metals.", "A label such as H1 counts that element's sites, in the structure's order.", "Our list of phases has no other structure of this formula, so none was compared.", "In a crystal of molecules, the gap in r²SCAN+rVV10 was typically 35 to 45% narrower than by G₀W₀ in our tests."], "values": {"formation_energy_eV_per_atom": -0.775, "energy_above_hull_meV_per_atom": 16, "cohesive_energy_eV_per_atom": 4.2, "band_gap_eV": 6.03, "gap_is_direct": true, "least_direct_gap_eV": 6.03, "density_g_per_cm3": 1.44, "volume_Å3_per_atom": 12.66, "magnetic_order": "none", "covalent_groups_of_non_metals_per_formula_unit": {"C3H9OSi": 1}, "dimensions_of_bonding": 0, "is_polar": false, "nearest_neighbours_Å": {"H–C": 1.09, "Si–O": 1.72, "Al–O": 1.8, "Al–Cl": 2.1}, "neighbours": {"Al": "2 O at 1.80 and 1.81 Å (85° apart) and 2 Cl at 2.10 Å [AlO₂Cl₂, with angles of 85 to 116°]", "H1, H2, H3, H4, H5, H6, H7, H8 and H9": "1 C at 1.09 to 1.10 Å", "Si": "1 O at 1.72 Å and 3 C (2 at 1.85 and 1 at 1.86 Å) [SiOC₃ tetrahedron, angles 103 to 116°]", "C1, C2 and C3": "3 H at 1.09 to 1.10 Å and 1 Si at 1.85 to 1.86 Å", "O": "1 Si at 1.72 Å and 2 Al at 1.80 and 1.81 Å", "Cl1 and Cl2": "1 Al at 2.10 Å"}, "shortest_distances_of_other_pairs_Å": {"Al–Al": 2.66, "Al–Si": 3.2}, "lowest_mixture_of_other_formulas": [{"formula": "CH4", "space_group": "I-43m", "share_of_atoms": 0.662, "formation_energy_eV_per_atom": -0.258, "structure_is_from": "the Materials Project"}, {"formula": "AlCl3", "space_group": "C2/m", "share_of_atoms": 0.157, "formation_energy_eV_per_atom": -1.856, "structure_is_from": "the Materials Project"}, {"formula": "SiC", "space_group": "P6_3mc", "share_of_atoms": 0.088, "formation_energy_eV_per_atom": -0.324, "structure_is_from": "the Materials Project"}, {"formula": "Al2SiO5", "space_group": "P-1", "share_of_atoms": 0.078, "formation_energy_eV_per_atom": -3.265, "structure_is_from": "the Materials Project"}, {"formula": "SiO2", "space_group": "P3_221", "share_of_atoms": 0.015, "formation_energy_eV_per_atom": -3.055, "structure_is_from": "the Materials Project"}], "energy_above_that_mixture_meV_per_atom": 16}, "measured": ["Measured at 176 K: a = 6.786 Å, b = 9.174 Å, c = 15.174 Å and β = 104.58° (Kouvetakis et al., Acta Crystallographica C, 2000; COD 2011646). The relaxed volume is 5.8% smaller. In the measured cell, the relaxed fractional coordinates put every atom but H within 0.28 Å of its measured place, and every H within 0.40 Å. A measured place of H is often rough, above all where it was found with X-rays, which hardly see H and put it too near the atom that it is bonded to.", "Measured: volume 13.44 Å³/atom (176 K, diffraction)."], "structure": {"cell": {"a": 6.713, "b": 9.236, "c": 14.397, "beta": 105.31}, "sites": [["Al", "4e", 0.0321, 0.0617, 0.4216], ["H", "4e", 0.0404, 0.0274, 0.1494], ["H", "4e", 0.0998, 0.6051, 0.4609], ["H", "4e", 0.1284, 0.6742, 0.3502], ["H", "4e", 0.1895, 0.1178, 0.7672], ["H", "4e", 0.3072, 0.1361, -0.0137], ["H", "4e", 0.3909, 0.2456, 0.7901], ["H", "4e", 0.4216, 0.0791, 0.735], ["H", "4e", 0.4602, 0.0794, 0.0993], ["H", "4e", 0.5069, 0.2497, 0.053], ["Si", "4e", 0.1989, 0.2447, 0.6182], ["C", "4e", 0.0181, 0.6293, 0.3862], ["C", "4e", 0.3113, 0.1644, 0.7387], ["C", "4e", 0.3861, 0.1739, 0.0588], ["O", "4e", 0.0967, 0.0973, 0.5492], ["Cl", "4e", 0.1633, 0.7231, 0.1563], ["Cl", "4e", 0.2848, 0.0032, 0.3689]], "relaxed_in": "r²SCAN+rVV10", "before_relaxation": {"source": "a measured one from the Crystallography Open Database", "space_group": "P2_1/c", "cell": {"a": 6.786, "b": 9.174, "c": 15.174, "beta": 104.58}, "sites": [["Al", "4e", 0.0353, 0.0709, 0.4285], ["H", "4e", 0.0281, 0.0554, 0.1593], ["H", "4e", 0.096, 0.615, 0.4352], ["H", "4e", 0.1143, 0.6912, 0.3452], ["H", "4e", 0.213, 0.1054, 0.7564], ["H", "4e", 0.3081, 0.1435, 0.0025], ["H", "4e", 0.3854, 0.2234, 0.7729], ["H", "4e", 0.4103, 0.0775, 0.723], ["H", "4e", 0.4315, 0.0847, 0.0973], ["H", "4e", 0.4874, 0.2358, 0.0619], ["Si", "4e", 0.1924, 0.2354, 0.6207], ["C", "4e", 0.0236, 0.6417, 0.3745], ["C", "4e", 0.315, 0.1502, 0.7316], ["C", "4e", 0.3779, 0.1705, 0.0635], ["O", "4e", 0.092, 0.0933, 0.5506], ["Cl", "4e", 0.1556, 0.7354, 0.1393], ["Cl", "4e", 0.2854, 0.0224, 0.3774]]}}, "notes_on_the_results": {"notes": ["Its volume ends 6% smaller than in the measured structure from which it began. The calculation leaves out thermal and zero-point expansion.", "Through its 2 O and 2 Cl, Al shares an edge with 1 Al, and corners with 2 Si. Through its 3 C and 1 O, Si shares corners with 2 Al.", "The strongest bonds, judged by their lengths, form separate Al₂H₁₈Si₂C₆O₂Cl₄ groups, and the shortest contact between those is H–H at 2.57 Å. Between atoms other than H it is C–Cl at 3.60 Å.", "The formation energy is relative to fcc Al, H₂ molecules, diamond Si, graphite, O₂ molecules and Cl₂ molecules.", "The relaxed crystal is itself among the listed phases, one from the Materials Project, and the Materials Project or the COD lists a sample in its space group.", "No moments survive from a start with parallel spins.", "The band gap is direct, at Γ."]}, "run_times": {"relaxation_and_ground_state": ["The learned potential PET-MAD, first guess at the structure, which DFT may not use (68 atoms): 33 s on 4 vCPUs (AMD EPYC).", "r²SCAN+rVV10 single point (68 atoms, 12 k-points, spin-polarised): 18 s on 16 vCPUs (AMD EPYC).", "r²SCAN+rVV10 relaxation, 3 runs (68 atoms): from 13 s (12 k-points, 2 steps) to 37 s (12 k-points, 11 steps) on 16 vCPUs (AMD EPYC), summing to 68 s.", "r²SCAN+rVV10 single point with band energies, 2 runs (68 atoms, 12 k-points): 10 s (bands at 5 k-points) and 29 s (bands at 55 k-points) on 16 vCPUs (AMD EPYC).", "Together these used 36 vCPU-minutes."]}}